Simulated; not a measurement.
{"formula": "Cd4Te2SeS", "space_group": "I-42m", "property": "point defect", "of": {"defect": "Li on Cd's site"}, "method": {"name": "DD-RSH-CAM supercell at one k-point, with the atoms held where r²SCAN+rVV10 left them after a search in PBEsol, and corrected for its size", "program": "VASP 6.6.1, with our DFT code for the band gap and the permittivities, and pydefect 0.10.1 for the correction", "known_error": "Four deep acceptors' levels were 0.4 to 1.2 eV deeper than measured."}, "notes": ["Charges from +1 to −1 were calculated, in a supercell of 48 atoms whose images lie 11.7 Å apart. There, at one mean-value k-point, away from Γ, VASP relaxed ten defect structures with PBEsol, and then, with r²SCAN+rVV10, the best at each charge that the defect held. A relaxation stops, often at its first step in the second functional, once it is predicted to gain under 4 meV more in the first or 8 meV in the second, and that gain is counted. One that runs out of steps may have up to 50 meV left. The size correction (after Kumagai and Oba) uses a static permittivity of 10.2 to 10.3 by axis.", "The remaining notes are on the crystal's structure and ground state.", "Without spin–orbit coupling, a narrow gap in r²SCAN+rVV10 of a compound of Sb, Te, Hg or Tl can be too wide as well as too narrow.", "With spin–orbit coupling a gap in r²SCAN+rVV10 is usually too narrow, so it needn't be nearer the real one than the gap without."], "caution": "Some of these results are doubtful; see the notes after them.", "structure": {"cell": {"a": 6.262, "c": 12.422}, "sites": [["Cd", "8i", 0.2426, 0.2426, 0.3871], ["Te", "4d", 0, 0.5, 0.25], ["Se", "2a", 0, 0, 0], ["S", "2b", 0, 0, 0.5]], "relaxed_in": "r²SCAN+rVV10", "starting_structure": "a calculated one from the Alexandria database"}, "values": {"stable_charges": null, "transition_levels": null}, "ground_state": {"method": "r²SCAN+rVV10", "program": "our DFT code", "energy_above_hull_meV_per_atom": 26, "magnetic_order": "none"}, "notes_on_the_results": {"notes": ["VASP then ran DD-RSH-CAM on two of the defect's structures and on the perfect cell, with the atoms held. Those are the states that were stable in r²SCAN or might become so, and the hybrid hasn't tested any other charge. The valence-band top is the perfect cell's highest level, moved by r²SCAN's step from its k-point to the true top, and the gap of 1.8 eV is DD-RSH-CAM's by our DFT code. These values leave out spin–orbit coupling, which narrows the ground state's gap by 0.21 eV. DD-RSH-CAM's share of exact exchange falls from 100% at short range to 14% at long range, which is the inverse of the crystal's electronic permittivity, and is half way between at 0.4 Å.", "Its levels in DD-RSH-CAM aren't settled, since at a charge of 0 a carrier has a wide orbital, which in so small a cell gains up to 0.2 eV too much by exchange with itself.", "Counting from the valence-band top, the study from r²SCAN+rVV10's energies, in HSE06's gap of 1.4 eV, has (0/−1) shallow, about 0.071 eV from the valence-band top by a hydrogen-like model.", "These further numbers aren't settled. By DD-RSH-CAM's own states, at 0 and −1, (0/−1) lies 0.41 eV above the valence-band top. The energy of so spread a hole depends on the cell. At its one k-point, the perfect crystal's highest filled level lies 0.08 eV below the valence-band top, and the hole gains up to 0.23 eV by exchange with itself."]}, "run_times": {"this_property": ["Our DFT code, r²SCAN DFPT permittivity and Born charges with their ground state (8 atoms, 5×5×5 k-mesh, 9×9×9 k-mesh for the density and further k-points of its own for the field's response): 2.9 min on 4 vCPUs (Intel Xeon 6975P-C).", "Our DFT code, RPA@r²SCAN dielectric matrix at one q-point with its ground state (8 atoms, 4 k-points, 1,016 empty bands, 150 eV screening cutoff): 25 s on 16 vCPUs (AMD EPYC).", "Our DFT code, DD-RSH-CAM single point (8 atoms, 75 k-points): 67 s on 16 vCPUs (AMD EPYC).", "Our DFT code, DD-RSH-CAM's screened stand-in single point with band energies (8 atoms, 75 k-points, bands at 1 k-point): 74 s on 16 vCPUs (Intel Xeon).", "Our DFT code, r²SCAN single point, 2 runs (8 atoms): 8 s (36 k-points) and 11 s (147 k-points) on 4 vCPUs (Intel Xeon).", "Our DFT code, r²SCAN single point with band energies, 3 runs (8 atoms): from 9 s (5×5×5 k-mesh, bands at 3 k-points) to 32 s (5×5×5 k-mesh, bands at 61 k-points) on 4 vCPUs (Intel Xeon), summing to 52 s.", "Our DFT code, HSE06 single point with band energies (8 atoms, 75 k-points, bands at 1 k-point): 85 s on 16 vCPUs (Intel Xeon).", "Our DFT code, r²SCAN DFPT Γ-point phonons, permittivity and Born charges with their ground state (8 atoms, 5×5×5 k-mesh, 9×9×9 k-mesh for the density and further k-points of its own for the field's response): 3.0 min on 4 vCPUs (Intel Xeon 6975P-C).", "pydefect, finite-size charge corrections, 10 runs: 2 to 3 s each on 4 vCPUs, summing to 22 s.", "Its runs, timed or not, include those on the perfect crystal, and the semilocal search for the defect's structures."]}}